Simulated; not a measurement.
{"material": "amorphous B₇₅Si₂₅ at 2.494 g/cm³", "nominal_atomic_percent": {"B": 75.0, "Si": 25.0}, "how_its_cells_were_made": "Learned potentials (NEPs) cooled 6 melts of about 100 atoms (starting temperature 2200 to 2600 K) at 4.8 to 21 K/ps, at the stated density. Of several coolings of each, the amorphous one of lowest energy was annealed by the learned potential PET-MAD. The amorphous ones were 6 from NEP89. VASP, in r²SCAN+rVV10 without spin, then relaxed each glass's atoms at 0 K. Springs hindered gas molecules from forming while it was hot. The density is an input. So fast a quench leaves far more dangling bonds than a real film has, and the composition may really crystallise or unmix.", "cell": "Number 3 of 6. One cell's values scatter about the glass's.", "atoms_in_the_cell": {"B": 74, "Si": 25}, "structure": {"method": "A learned potential's quench, last relaxed in r²SCAN+rVV10 by our DFT code.", "cubic_cell_side_angstrom": 10.0, "positions_angstrom": {"B": [[5.81, 8.77, 6.84], [7.96, 2.35, 9.14], [0.68, 3.36, 8.67], [0.06, 6.24, 1.21], [9.28, 7.62, 1.89], [9.28, 3.26, 9.83], [8.46, 0.6, 8.83], [1.29, 0.29, 9.43], [5.53, 9.51, 0.1], [9.76, 0.32, 0.22], [3.05, 8.03, 0.96], [5.74, 4.79, 7.48], [5.76, 3.41, 6.59], [7.92, 6.61, 8.79], [6.3, 6.16, 8.38], [9.25, 7.77, 5.86], [8.88, 1.72, 0.45], [5.0, 3.26, 8.17], [5.07, 4.79, 5.7], [6.26, 8.68, 1.56], [0.36, 2.13, 7.3], [1.55, 1.88, 8.57], [6.94, 7.71, 7.71], [8.57, 1.91, 7.48], [9.69, 0.63, 3.55], [6.67, 7.6, 5.92], [4.93, 7.83, 0.77], [3.13, 8.16, 2.77], [5.52, 9.57, 3.23], [2.35, 9.43, 1.93], [0.65, 2.01, 0.14], [3.58, 9.98, 3.22], [4.93, 1.13, 2.54], [9.84, 6.43, 2.99], [4.21, 5.09, 0.31], [0.95, 5.4, 3.74], [3.65, 4.31, 8.76], [9.9, 9.56, 8.61], [1.92, 4.63, 8.73], [8.22, 7.26, 3.31], [7.5, 7.55, 1.73], [3.29, 2.47, 5.74], [6.33, 0.33, 1.91], [3.52, 5.76, 5.96], [2.32, 5.34, 4.65], [0.92, 8.12, 5.51], [0.83, 1.92, 3.92], [4.34, 8.48, 3.9], [5.48, 6.25, 0.16], [2.74, 4.39, 0.33], [5.15, 1.21, 0.83], [9.98, 4.8, 2.47], [3.13, 5.62, 7.65], [3.38, 1.02, 1.47], [9.26, 2.34, 3.59], [4.75, 3.14, 5.18], [9.51, 0.57, 7.18], [8.45, 6.67, 0.46], [0.34, 6.8, 6.56], [0.61, 3.28, 2.79], [3.95, 8.75, 9.66], [7.7, 2.77, 4.19], [6.95, 5.97, 1.17], [5.81, 0.5, 6.72], [8.94, 3.43, 8.21], [4.76, 1.96, 6.67], [2.6, 9.7, 0.29], [1.15, 0.4, 7.74], [6.47, 6.58, 2.79], [4.63, 5.8, 8.68], [5.09, 7.71, 2.59], [7.98, 8.03, 4.8], [4.07, 0.49, 9.74], [3.38, 4.17, 5.28]], "Si": [[2.09, 2.72, 1.42], [3.53, 1.86, 8.31], [5.75, 4.39, 1.53], [6.45, 5.96, 4.71], [1.29, 2.9, 5.73], [0.27, 9.41, 2.0], [0.34, 5.02, 5.67], [1.76, 7.24, 3.94], [4.48, 7.57, 5.67], [8.13, 1.26, 2.24], [5.71, 2.79, 3.45], [6.68, 9.68, 8.5], [2.56, 0.93, 4.66], [2.16, 9.38, 6.37], [8.16, 4.52, 5.18], [3.55, 7.79, 7.95], [9.41, 9.67, 5.31], [1.47, 6.69, 8.18], [1.9, 6.35, 0.45], [7.93, 4.98, 7.54], [7.21, 2.04, 6.06], [6.07, 2.72, 9.79], [8.68, 4.7, 1.02], [6.64, 9.61, 4.98], [9.13, 7.84, 7.9]]}}, "density": {"method": "It's an input.", "g_per_cm3": 2.49}, "pressure": {"method": "The static pressure at that density, in r²SCAN+rVV10 by our DFT code.", "known_error": "It was within 1.5 GPa of VASP's in 19 films. It depends on the quench, and isn't a prediction of a deposited film's stress.", "gpa": -0.8}, "thermal_conductivity": {"method": "Calculated by the harmonic theory of Allen and Feldman, in r²SCAN+rVV10 without spin, by our plane-wave PAW DFT code. That relaxed the cell's atoms again at its volume, to 0.003 eV/Å, and found its force constants by perturbation theory, at 500 eV and the k-point (¼, ¼, ¼). They were interpolated to 4×4×4 wavevectors. The long-ranged forces of the Born charges are left out in this cell, where the filled and empty levels at that k-point, which may be a defect's, lie within 0.5 eV, and the levels there are smeared by 0.05 eV. A mode's diffusivity sums its couplings to the others by the heat flux, and we gave that sum's delta function a Gaussian's standard deviation of 1.8 meV, which is four spacings of the lower half of the modes. The modes have Bose–Einstein statistics, and the structure is frozen at every temperature. Anharmonicity, the long free paths of sound waves, any electrons' heat and a film's interfaces are left out.", "known_error": "It failed its check, and can read far too low. For 17 films of silicon nitride, silicon and carbon at room temperature, it gave a median 0.7 of the measured value, and 0.4 to 1.0 for eight in ten. It told them apart no better than one constant does. Hydrogenated silicon came out at a third of the measured value, and a bulk diamond-like carbon at under a tenth. Three carbon films read 0.8 to 1.5 at room temperature, and 0.4 to 0.9 at 100 K.", "cautions": ["Some of these results are doubtful; see the notes after them."], "at_300_k_w_per_m_k": 1.05, "along_x_y_and_z_at_300_k_w_per_m_k": [1.12, 1.03, 1.02], "by_temperature_w_per_m_k": {"100 K": 0.442, "150 K": 0.686, "200 K": 0.857, "250 K": 0.974, "300 K": 1.05, "400 K": 1.15, "500 K": 1.21, "600 K": 1.24}, "notes_on_the_results": {"cautions": ["In this cell, halving or doubling the Gaussian changes the value at 100 K by 22%."]}}, "run_times": ["r²SCAN+rVV10 relaxation, perturbation theory and Allen–Feldman sums in our DFT code (99 atoms): 325 s on 16 vCPUs (AMD EPYC)."]}